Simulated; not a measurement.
{"material": "amorphous SiO₂/largely crystalline HfO₂ with an oxide layer of 50% B and 50% Sc", "family": "dipole layers between amorphous silica and largely crystalline hafnia", "design": {"dopant": "B", "codopant": "Sc", "share": 50}, "added_cations_1e14_per_cm2": {"B": 3.63, "Sc": 3.63}, "method": "Learned potentials made this structure. NEP89 quenched the two films, and PET-MAD relaxed them, and then, with every mass set to 25 u, melted the middle of the stack at 5000 K, held it at 3200 K for 4.5 ps, cooled it to 1400 K in 9 ps and then to 100 K, and relaxed it. r²SCAN at 500 eV (PAW, Γ point, dipole correction) then relaxed it for up to 12 steps, towards 0.12 eV/Å. Atoms tagged 0 stayed where the potentials put them, and those tagged 2 moved as one body. The undoped stacks' and crystalline oxides' values were calculated beforehand in the DFT code, with the same PAW files. A threshold shift is the vacuum step of a blank, which is the same stack with a layer of HfO₂, less this stack's.", "check_against_measurements": "This method missed its check: for six elements, differences between mean shifts were 0.32 V off, where 0.25 was allowed and predicting no change gives 0.44. That supports a large change's direction, and not its size. The other quantities are unchecked. No measured shift was compared for B. Measured with Sc alone, in other stacks: −0.05 V for a whole film of its oxide, with fixed charge taken out (Adachi et al., ECS Transactions 11(4), 157, 2007).", "limits": "There is no silicon channel, gate metal or fixed charge, and the layer was put at the interface by hand. The potentials have no explicit long-range electrostatics. PET-MAD's energies favour large dipoles more than r²SCAN's do, so it probably exaggerates differences between layers. The slab's free faces can set its gap. The melt's height is fixed by an assumed volume for each oxide, which the added thickness mostly repeats.", "note": "This is one small glass. Its step scatters from glass to glass by 0.6 to 1.2 V, depending on the layer, so only the mean of many is a prediction. A state's shares are as the DFT code divides it among the atoms, and another division would give other shares.", "zero_of_the_shifts": "The blank only adds HfO₂ to HfO₂, which should shift nothing, yet its vacuum step lies 0.26 ± 0.05 V from that of the stack with no layer, for an unknown cause. So the zero of these shifts is unsure by about that much, and those from the blank were mostly more negative than the measured ones. This layer's mean shift is negative from the blank and positive from the stack with no layer, so the calculation doesn't show which way it moves a threshold.", "threshold_shift_of_all_cells_V": {"mean": -0.208, "standard_error": 0.075, "cells": 126, "mean_from_the_stack_with_no_layer": 0.061}, "r2SCAN": {"vacuum_step_hafnia_less_silica_eV": -1.388, "slab_gap_eV": 3.999, "highest_filled_state_shares": {"Si": 0.02, "O": 0.94, "Hf": 0.01, "Sc": 0.03, "B": 0.0}, "lowest_empty_state_shares": {"Si": 0.0, "O": 0.38, "Hf": 0.58, "Sc": 0.04, "B": 0.0}, "threshold_shift_V": -0.396, "largest_force_left_eV_per_angstrom": 0.137, "dopants": {"B": {"effective_coordination_number": 2.98, "oxygen_bond_angstrom": 1.372, "share_of_its_oxygens_on_Si": 0.25, "share_of_its_oxygens_on_Hf": 0.67}, "Sc": {"effective_coordination_number": 4.44, "oxygen_bond_angstrom": 2.073, "share_of_its_oxygens_on_Si": 0.45, "share_of_its_oxygens_on_Hf": 0.6}}, "Si_O_Si_bridges": 38, "oxygens_on_one_Si": 19, "O_O_bonds": 0}, "structure_from_the_learned_potentials": {"cell_angstrom": [10.5, 10.5, 29.0], "elements": "Si Si Si O O Si O Si O O O O O Si O Si O Si O O O Si O O Si O O O O O Si Si Si O Si Si O Si O O O O Si O Si O O O O O Si Si O O O Si Si O O O Si O O Si O O O O O O O O O O Hf O Hf Hf Hf O O Hf O O O O O O Hf Hf O Hf Hf O O Hf Hf O O Hf Hf Hf O O O Hf O Hf O Hf Hf O O O O O Hf O O Hf O O O O O O O O O O Hf O O O O O Hf O O Hf O O O Hf O Sc O O O O B O B Sc B O O O O O B O Sc Sc", "tags": "01111111100001010101110111110010001100111110011111000000000100001001011121112222112112211221212212122121211122121112112211112121121122212122222111111111111111111111", "positions_angstrom": [[6.223, 4.49, 6.721], [6.228, 4.236, 9.855], [8.628, 2.499, 10.781], [3.254, 3.003, 12.341], [9.709, 7.75, 12.946], [1.923, 5.969, 10.206], [1.187, 4.878, 9.314], [8.836, 7.571, 16.34], [8.384, 6.524, 10.23], [4.187, 0.811, 6.071], [7.568, 8.087, 6.172], [6.368, 3.982, 8.249], [7.666, 4.291, 5.973], [4.188, 9.396, 17.52], [9.73, 7.758, 7.654], [4.47, 2.182, 11.634], [4.166, 2.169, 8.265], [4.888, 1.341, 14.334], [9.373, 4.705, 7.908], [9.056, 1.79, 12.132], [1.767, 8.054, 13.955], [0.201, 8.471, 13.991], [4.89, 8.663, 6.526], [4.92, 5.01, 13.218], [6.311, 9.315, 12.113], [5.894, 5.777, 10.079], [6.542, 7.903, 11.366], [6.806, 10.374, 10.954], [3.679, 10.112, 8.364], [10.27, 10.38, 7.381], [7.46, 0.12, 9.505], [9.988, 9.17, 8.395], [6.169, 7.696, 6.981], [6.127, 0.39, 8.546], [6.902, 7.085, 10.01], [3.937, 4.496, 12.112], [9.416, 6.224, 5.624], [9.2, 7.764, 6.119], [9.838, 3.471, 10.322], [2.869, 5.399, 11.383], [5.925, 7.472, 14.567], [0.786, 6.988, 10.862], [1.715, 8.334, 10.239], [8.571, 9.499, 9.072], [10.389, 3.931, 8.92], [4.822, 9.436, 12.638], [8.329, 1.483, 9.562], [7.348, 3.521, 10.759], [2.737, 7.214, 9.534], [3.45, 0.587, 14.346], [9.216, 4.729, 6.278], [3.746, 9.859, 6.744], [6.428, 7.874, 8.605], [5.076, 3.48, 6.116], [2.205, 9.547, 6.204], [0.645, 10.102, 6.048], [0.906, 2.618, 6.379], [0.977, 9.071, 9.015], [0.717, 1.18, 5.576], [4.892, 3.62, 10.789], [3.995, 2.358, 6.645], [5.842, 6.102, 6.683], [2.51, 2.918, 6.253], [4.596, 0.791, 9.027], [4.258, 1.018, 10.581], [0.59, 2.769, 7.998], [10.373, 3.712, 5.702], [2.215, 9.331, 11.334], [10.183, 8.895, 5.353], [0.24, 10.102, 13.734], [5.441, 1.758, 12.831], [6.044, 5.932, 18.162], [9.676, 4.716, 21.825], [4.416, 6.553, 20.098], [6.36, 5.533, 14.672], [5.589, 9.097, 18.412], [0.928, 0.581, 22.118], [6.176, 8.49, 23.215], [2.672, 3.243, 23.217], [6.176, 9.963, 21.826], [1.579, 3.381, 19.783], [7.94, 5.134, 17.903], [6.176, 1.991, 21.632], [1.001, 0.544, 19.867], [4.427, 0.838, 20.034], [4.424, 1.946, 23.59], [0.926, 1.951, 23.59], [7.83, 0.914, 19.959], [6.01, 2.037, 19.434], [9.676, 3.245, 23.217], [2.678, 9.966, 21.831], [9.649, 7.611, 19.593], [6.173, 3.242, 23.217], [8.005, 6.11, 19.857], [0.926, 7.199, 23.591], [9.679, 8.494, 23.219], [2.552, 7.143, 19.534], [2.676, 1.994, 21.632], [8.459, 0.585, 14.947], [4.426, 0.579, 22.117], [4.424, 5.828, 22.11], [7.8, 10.153, 18.225], [6.179, 7.24, 21.628], [3.546, 0.408, 17.35], [7.922, 1.947, 23.588], [9.977, 1.446, 13.896], [7.839, 8.633, 19.652], [2.699, 1.757, 19.371], [7.927, 7.196, 23.584], [0.925, 5.833, 22.114], [6.183, 7.392, 19.517], [0.922, 4.393, 23.644], [9.903, 9.619, 18.671], [2.72, 3.928, 16.48], [9.776, 4.088, 18.009], [4.425, 4.388, 23.638], [2.646, 1.92, 15.968], [1.573, 2.13, 17.692], [9.682, 1.996, 21.634], [2.677, 8.492, 23.217], [7.91, 8.824, 16.732], [8.727, 3.167, 14.605], [4.471, 8.679, 16.056], [7.487, 3.438, 19.038], [7.924, 4.389, 23.64], [0.769, 6.098, 19.823], [9.678, 9.966, 21.83], [0.991, 8.64, 19.945], [6.396, 1.118, 17.701], [6.175, 4.713, 21.825], [4.44, 4.683, 17.284], [4.386, 3.128, 18.705], [4.428, 7.194, 23.584], [2.675, 7.243, 21.63], [9.687, 7.245, 21.631], [1.06, 2.06, 14.845], [7.925, 5.828, 22.113], [2.857, 5.618, 18.226], [2.673, 4.716, 21.829], [7.926, 0.578, 22.117], [4.428, 9.636, 23.642], [7.925, 9.638, 23.643], [0.928, 9.642, 23.647], [1.297, 4.227, 18.095], [10.072, 8.05, 15.457], [9.261, 2.374, 19.221], [6.217, 0.611, 14.954], [10.013, 4.493, 13.0], [9.41, 6.846, 17.735], [6.575, 4.128, 16.396], [4.971, 7.514, 15.54], [4.606, 6.21, 15.93], [0.515, 9.824, 19.43], [7.529, 2.133, 16.199], [7.351, 0.031, 14.36], [7.963, 6.229, 15.948], [8.875, 1.403, 17.542], [7.833, 5.114, 13.404], [4.575, 2.561, 15.339], [7.367, 9.68, 13.332], [8.901, 4.236, 13.708], [3.06, 8.54, 18.286], [2.915, 9.421, 13.172], [9.446, 6.191, 11.926]]}, "structure_after_r2SCAN": {"cell_angstrom": [10.5, 10.5, 29.0], "elements": "Si Si Si O O Si O Si O O O O O Si O Si O Si O O O Si O O Si O O O O O Si Si Si O Si Si O Si O O O O Si O Si O O O O O Si Si O O O Si Si O O O Si O O Si O O O O O O O O O O Hf O Hf Hf Hf O O Hf O O O O O O Hf Hf O Hf Hf O O Hf Hf O O Hf Hf Hf O O O Hf O Hf O Hf Hf O O O O O Hf O O Hf O O O O O O O O O O Hf O O O O O Hf O O Hf O O O Hf O Sc O O O O B O B Sc B O O O O O B O Sc Sc", "tags": "01111111100001010101110111110010001100111110011111000000000100001001011121112222112112211221212212122121211122121112112211112121121122212122222111111111111111111111", "positions_angstrom": [[6.223, 4.49, 6.721], [6.187, 4.273, 9.836], [8.579, 2.545, 10.73], [3.212, 2.994, 12.279], [9.643, 7.937, 12.896], [1.852, 5.997, 10.187], [1.17, 4.904, 9.266], [8.456, 7.993, 16.224], [8.318, 6.562, 10.226], [4.187, 0.811, 6.071], [7.568, 8.087, 6.172], [6.368, 3.982, 8.249], [7.666, 4.291, 5.973], [3.743, 9.641, 17.153], [9.73, 7.758, 7.654], [4.447, 2.197, 11.583], [4.166, 2.169, 8.265], [4.805, 1.366, 14.18], [9.373, 4.705, 7.908], [8.954, 1.855, 12.094], [1.574, 8.326, 14.057], [0.014, 8.736, 13.989], [4.89, 8.663, 6.526], [4.802, 5.05, 13.13], [6.286, 9.37, 12.112], [5.831, 5.804, 10.07], [6.454, 7.938, 11.369], [6.851, 10.396, 10.953], [3.679, 10.112, 8.364], [10.27, 10.38, 7.381], [7.47, 0.136, 9.494], [9.988, 9.17, 8.395], [6.169, 7.696, 6.981], [6.127, 0.39, 8.546], [6.836, 7.113, 10.023], [3.849, 4.493, 12.031], [9.416, 6.224, 5.624], [9.2, 7.764, 6.119], [9.817, 3.494, 10.314], [2.744, 5.386, 11.374], [5.511, 7.626, 14.306], [0.726, 7.02, 10.843], [1.692, 8.351, 10.258], [8.571, 9.499, 9.072], [10.389, 3.931, 8.92], [4.787, 9.628, 12.555], [8.311, 1.52, 9.51], [7.297, 3.555, 10.738], [2.711, 7.229, 9.558], [3.282, 0.826, 14.093], [9.216, 4.729, 6.278], [3.746, 9.859, 6.744], [6.428, 7.874, 8.605], [5.076, 3.48, 6.116], [2.205, 9.547, 6.204], [0.645, 10.102, 6.048], [0.906, 2.618, 6.379], [0.977, 9.071, 9.015], [0.717, 1.18, 5.576], [4.831, 3.646, 10.729], [3.995, 2.358, 6.645], [5.842, 6.102, 6.683], [2.51, 2.918, 6.253], [4.596, 0.791, 9.027], [4.228, 1.017, 10.561], [0.59, 2.769, 7.998], [10.373, 3.712, 5.702], [2.182, 9.32, 11.38], [10.183, 8.895, 5.353], [-0.02, 10.351, 13.738], [5.482, 1.826, 12.74], [5.6, 6.369, 17.965], [9.038, 5.26, 21.644], [3.774, 6.849, 19.759], [6.116, 5.735, 14.571], [5.12, 9.435, 18.081], [0.289, 1.125, 21.937], [5.538, 9.033, 23.034], [2.034, 3.786, 23.036], [5.538, 10.507, 21.644], [0.896, 3.93, 19.384], [7.508, 5.54, 17.737], [5.538, 2.534, 21.451], [0.358, 1.131, 19.678], [3.826, 1.353, 19.844], [3.786, 2.49, 23.409], [0.288, 2.495, 23.409], [7.224, 1.382, 19.803], [5.469, 2.561, 19.268], [9.038, 3.788, 23.036], [2.039, 10.51, 21.65], [9.08, 8.159, 19.456], [5.535, 3.785, 23.036], [7.421, 6.628, 19.722], [0.288, 7.743, 23.41], [9.041, 9.037, 23.038], [1.891, 7.617, 19.331], [2.038, 2.537, 21.451], [8.178, 0.876, 14.868], [3.788, 1.123, 21.936], [3.786, 6.371, 21.929], [7.194, 10.602, 18.047], [5.541, 7.783, 21.447], [3.225, 0.639, 16.886], [7.284, 2.49, 23.407], [9.778, 1.688, 13.89], [7.22, 9.119, 19.501], [2.138, 2.35, 19.283], [7.289, 7.74, 23.403], [0.287, 6.376, 21.933], [5.648, 7.816, 19.334], [0.284, 4.937, 23.462], [9.267, 10.152, 18.568], [2.61, 4.244, 16.298], [9.258, 4.426, 17.684], [3.786, 4.931, 23.457], [2.592, 2.232, 15.728], [1.355, 2.442, 17.43], [9.044, 2.539, 21.452], [2.039, 9.035, 23.036], [7.545, 9.27, 16.566], [8.456, 3.381, 14.516], [4.025, 8.885, 15.703], [6.999, 3.932, 18.989], [7.286, 4.932, 23.458], [0.131, 6.72, 19.831], [9.04, 10.51, 21.649], [0.506, 9.218, 19.626], [5.827, 1.604, 17.577], [5.537, 5.257, 21.644], [3.759, 5.424, 17.478], [3.829, 3.724, 18.712], [3.789, 7.738, 23.403], [2.037, 7.786, 21.449], [9.048, 7.789, 21.45], [0.933, 2.379, 14.715], [7.287, 6.372, 21.932], [1.928, 6.094, 17.911], [2.035, 5.259, 21.647], [7.288, 1.121, 21.936], [3.79, 10.18, 23.461], [7.286, 10.182, 23.462], [0.29, 10.185, 23.466], [0.756, 4.416, 17.532], [9.781, 8.364, 15.425], [8.704, 2.804, 19.094], [5.96, 0.488, 14.907], [9.835, 4.623, 12.969], [8.929, 7.273, 17.659], [6.433, 4.47, 16.244], [4.578, 7.697, 15.286], [4.239, 6.447, 15.78], [-0.071, 10.395, 19.223], [7.012, 2.494, 15.977], [7.193, 0.09, 14.359], [7.582, 6.678, 15.8], [8.305, 1.833, 17.419], [7.673, 5.377, 13.351], [4.644, 2.646, 15.144], [7.312, 9.683, 13.369], [8.682, 4.439, 13.645], [2.628, 8.816, 17.973], [2.907, 9.487, 13.21], [9.347, 6.34, 11.942]]}, "run_times": ["melt and quench of 2 cells with the learned potential PET-MAD, 64 runs (164 atoms): 2,344 to 6,112 s each on 4 vCPUs (AMD EPYC, Intel Xeon).", "r²SCAN relaxation, 128 runs (164 atoms): 100 to 1,274 s each on 16 vCPUs (AMD EPYC, Intel Xeon).", "HSE06 single point, 4 runs (164 atoms): 484 to 896 s each on 16 vCPUs (AMD EPYC, Intel Xeon)."]}